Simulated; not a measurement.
{"formula": "La2FeGe2", "space_group": "C2/m", "property": "Bader charges", "method": {"name": "r²SCAN, with Bader's analysis of the density", "program": "our DFT code", "known_error": "In our tests on over 100 crystals, our DFT code's and VASP's mean charges of an element differed by 0.01 e in the median, and by about 0.3 e at most, in perchlorates, where our DFT code's match a calculation with all the electrons."}, "notes": ["Sites are numbered by element in the order of the structure's list, and are given only where an element's atoms differ by 0.05 e or more.", "A Bader charge is not an oxidation state: in a salt it's usually smaller, and in an alloy it also counts how the atoms share the space.", "Our own script averages the atoms' charges, and gives any maximum of the density on a bond between two like atoms of a non-metal or metalloid to those atoms.", "Electrons between the atoms, as in an electride, count as an atom's unless the density has a maximum there.", "The remaining notes are on the crystal's structure and ground state.", "r²SCAN puts the magnetic metals Cr, Fe and Co too low in energy beside many of their compounds, so one that has been made can seem unstable, most of all where that element is among its competing phases.", "r²SCAN can give a metal moments that are too large, or that the real one lacks, and can choose the wrong order."], "caution": "The crystal's structure or ground state is in some doubt; see the notes after the results.", "values": {"mean_charges_e": {"La": 1.29, "Fe": 0.01, "Ge": -1.3}, "charges_of_unlike_sites_e": {"La1": 1.35, "La2": 1.24, "Ge1": -1.18, "Ge2": -1.42}, "mean_basin_volumes_Å3": {"La": 24.8, "Fe": 16.4, "Ge": 26.7}}, "structure": {"cell": {"a": 11.64, "b": 4.362, "c": 10.765, "beta": 118.99}, "sites": [["La", "4i", 0.0014, 0, 0.1666], ["La", "4i", 0.1866, 0, 0.6016], ["Fe", "4i", 0.2831, 0, 0.1326], ["Ge", "4i", 0.3296, 0, 0.9262], ["Ge", "4i", 0.4983, 0, 0.6288]], "relaxed_in": "r²SCAN", "starting_structure": "a guess, made by putting other elements into a structure that a learned potential had relaxed, and scaling its cell"}, "ground_state": {"method": "r²SCAN", "program": "our DFT code", "energy_above_hull_meV_per_atom": 89, "magnetic_order": "antiferromagnetic"}, "notes_on_the_results": {"notes": ["The remaining notes are on the crystal's structure and ground state.", "In its magnetic order, a distortion strains the crystal by up to 0.3% and shifts atoms by up to 0.03 Å, which is averaged out in the structure that is given."]}, "run_times": {"this_property": ["Our DFT code, r²SCAN single point with Bader charges (20 atoms, 288 k-points, spin-polarised): 4.3 min on 16 vCPUs (AMD EPYC)."]}}